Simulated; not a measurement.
{"material": "amorphous Zn₅₆Si₂₄Sn₂₀ oxide", "family": "amorphous oxide semiconductors", "design": {"base": "Zn", "second": "Si", "second_percent": 24, "third": "Sn", "third_percent": 20, "fourth": null, "fourth_percent": 0}, "nominal_atomic_percent": {"O": 59.02, "Si": 9.84, "Sn": 8.2, "Zn": 22.95}, "method": "One cell of this glass, which learned potentials quenched from the melt and DFT then relaxed. One cell's values scatter about the glass's. Springs kept the hot anions from pairing. So fast a quench leaves more disorder than a real glass has, and the composition may really crystallise or unmix. VASP then calculated the cells in r²SCAN+rVV10 at one k-point, without spin. A cell counts as relaxed if no force is over 0.15 eV/Å. A learned potential proposes how the ions follow a strain or a field, and directions in which it slides are pinned. That can leave one cell's modulus a fifth too high. The moduli are Voigt's averages, an upper bound. Neighbours are counted within 1.32 times the cation's usual distance to its three nearest anions, and their means are over the cations. The mean bond length averages each kind of bond's median. The formation energy is from the elements' crystals and molecules, whose runs had their own cutoff and k-meshes, with no correction. The electrons' responses are plain r²SCAN's. ε∞ is from our DFT code, by perturbation theory on a 3×3×3 mesh, with the cells as VASP had relaxed them. The ions' part of κ is VASP's, with Born charges from a finite field at one k-point. The spectrum is VASP's, of independent electrons on a 3×3×3 mesh, with the empty bands raised by HSE06's shift. Tauc's line is fitted where α is 30,000 to 200,000 per cm, and no gap is given where it ends well below the cells' lowest transitions. The index is at 633 nm, from our DFT code's ε∞, with that spectrum's dispersion.", "check_against_measurements": {"summary": "Against measurements on dense films and bulk glasses of oxides and oxynitrides, this method's mean error, and its root-mean-square error in a change, were: density 1% low and 5% (45 cases); Young's modulus 18% low and 21% (29 cases); index 1% high and 3% (34 cases); dielectric constant κ 3% low and 37% (76 cases); Tauc gap 13% low and 23% (31 cases, and 1 with no value). Over amorphous materials of all sorts, they were 1% high and 2% for 50 bond lengths, and 1% high and 13% for 53 coordination numbers. No formation energy or thermal conductivity was compared. Those cases had ε∞ from VASP's finite field at one k-point, so the index and κ with our DFT code's ε∞ haven't been compared with measurements.", "properties": {"density": {"bar": "met", "least_change_taken_as_resolved": "12%"}, "Young's modulus": {"bar": "missed, with an error in a change of 21% (23% among films), against a bar of 11% and 64% for predicting no change", "least_change_taken_as_resolved": "26%"}, "refractive index": {"bar": "missed, with an error in a change of 4.1% among films, against a bar of 3.5% and 19% for predicting no change", "least_change_taken_as_resolved": "7%"}, "dielectric constant κ": {"bar": "missed, with an error in a change of 37% (45% among films), against a bar of 15% and 90% for predicting no change", "least_change_taken_as_resolved": "57%"}, "mean bond length": {"bar": "missed, with an error in a change of 2.7% among films, against a bar of 2% and 22% for predicting no change", "least_change_taken_as_resolved": "4%"}, "mean coordination number": {"bar": "missed, with an error in a change of 13% (15% among films), against a bar of 10% and 69% for predicting no change", "least_change_taken_as_resolved": "17%"}}}, "atoms_in_the_cell": {"O": 59, "Si": 9, "Sn": 9, "Zn": 23}, "density_g_per_cm3": 5.123, "youngs_modulus_gpa": 92.19, "mean_coordination": 4.488, "mean_bond_length_angstrom": 1.936, "formation_energy_ev_per_atom": -2.004, "static_dielectric_constant": 11.866, "refractive_index": 1.924, "bulk_modulus_gpa": 87.327, "shear_modulus_gpa": 34.814, "electronic_dielectric_constant": 3.581, "hse06_gap_between_levels_at_gamma_ev": 3.101, "failures": [], "structure_from_the_learned_potential": {"cubic_cell_side_angstrom": 10.743, "positions_angstrom": {"O": [[9.458, 2.31, 9.261], [8.232, 2.299, 3.031], [7.591, 4.727, 1.945], [9.931, 8.408, 5.78], [9.112, 7.1, 3.26], [9.905, 10.329, 0.035], [3.526, 1.406, 7.43], [10.509, 5.39, 6.348], [4.508, 1.735, 10.626], [0.645, 0.078, 8.564], [2.699, 5.399, 6.224], [8.276, 10.694, 4.45], [6.435, 2.091, 5.124], [1.722, 3.768, 10.716], [4.748, 4.251, 1.256], [2.596, 0.022, 4.756], [5.919, 5.022, 4.661], [3.662, 4.231, 8.719], [3.043, 0.232, 1.873], [0.932, 3.088, 8.076], [2.072, 2.663, 5.394], [6.317, 1.236, 8.212], [0.475, 0.573, 6.062], [6.943, 7.253, 10.54], [3.622, 8.578, 2.849], [0.563, 1.454, 3.594], [4.758, 3.576, 6.332], [4.773, 7.116, 8.157], [3.383, 5.356, 3.231], [8.368, 4.754, 4.937], [7.45, 10.242, 9.637], [5.504, 10.279, 2.967], [1.533, 9.116, 10.441], [1.133, 1.028, 0.32], [8.779, 0.34, 7.466], [6.077, 6.871, 2.575], [6.439, 4.759, 9.878], [4.761, 9.347, 0.559], [2.047, 8.699, 6.544], [10.249, 7.966, 8.444], [9.761, 7.806, 0.683], [2.534, 3.037, 2.248], [4.038, 6.645, 0.326], [4.701, 3.035, 3.595], [7.185, 7.821, 4.845], [7.588, 6.55, 7.52], [9.907, 3.427, 1.249], [3.859, 9.731, 8.622], [4.629, 7.69, 5.464], [10.455, 9.559, 2.574], [7.99, 9.556, 1.745], [1.418, 7.289, 3.764], [9.93, 5.505, 9.687], [2.237, 6.889, 9.127], [6.573, 9.629, 7.111], [9.722, 2.781, 5.87], [1.28, 6.427, 0.97], [7.53, 2.428, 0.555], [0.095, 4.471, 3.994]], "Si": [[0.716, 10.518, 10.15], [4.199, 9.911, 2.039], [8.322, 3.236, 1.724], [7.331, 10.695, 8.068], [1.523, 1.216, 4.95], [3.815, 3.931, 2.579], [5.56, 3.446, 4.904], [9.855, 4.324, 5.309], [9.487, 9.288, 1.257]], "Sn": [[5.936, 5.885, 0.832], [3.671, 8.249, 9.86], [10.693, 3.675, 9.99], [7.491, 5.961, 3.691], [0.395, 7.241, 10.043], [2.778, 3.402, 7.127], [10.314, 1.643, 7.526], [6.197, 7.756, 6.759], [8.925, 8.889, 4.195]], "Zn": [[4.139, 5.882, 4.937], [0.03, 6.85, 2.383], [2.262, 8.837, 4.545], [2.819, 10.393, 7.024], [1.186, 0.145, 2.228], [0.201, 9.312, 7.162], [9.47, 6.901, 6.971], [2.855, 7.084, 7.222], [2.829, 5.213, 10.221], [8.059, 6.152, 9.413], [5.497, 8.392, 3.774], [8.432, 1.019, 10.347], [9.409, 1.488, 4.385], [5.234, 5.234, 8.45], [6.752, 9.085, 0.322], [2.784, 6.915, 2.175], [2.783, 2.05, 0.538], [5.327, 1.6, 6.648], [1.224, 5.857, 5.007], [0.688, 3.312, 2.585], [4.545, 0.69, 9.127], [6.792, 0.873, 3.543], [5.813, 3.02, 10.549]]}}, "structure_relaxed_by_dft": {"cubic_cell_side_angstrom": 10.69, "positions_angstrom": {"O": [[9.387, 2.274, 9.209], [8.177, 2.298, 3.023], [7.537, 4.712, 1.916], [9.898, 8.368, 5.733], [9.07, 7.071, 3.244], [9.863, 10.254, 0.029], [3.555, 1.404, 7.387], [10.425, 5.368, 6.319], [4.501, 1.665, 10.61], [0.66, 0.083, 8.51], [2.685, 5.344, 6.197], [8.219, 10.661, 4.429], [6.465, 2.16, 5.168], [1.686, 3.741, 0.069], [4.742, 4.197, 1.264], [2.634, 0.034, 4.757], [5.891, 5.131, 4.735], [3.613, 4.166, 8.752], [2.991, 0.252, 1.852], [0.924, 3.06, 8.058], [2.086, 2.67, 5.386], [6.331, 1.231, 8.242], [0.48, 0.573, 6.012], [6.914, 7.187, 10.456], [3.599, 8.564, 2.817], [0.575, 1.462, 3.573], [4.854, 3.674, 6.468], [4.734, 7.002, 8.076], [3.378, 5.369, 3.191], [8.298, 4.682, 4.851], [7.439, 10.124, 9.594], [5.47, 10.287, 2.934], [1.556, 9.071, 10.391], [1.101, 1.053, 0.303], [8.75, 0.287, 7.411], [6.032, 6.854, 2.525], [6.387, 4.704, 9.76], [4.717, 9.315, 0.533], [2.031, 8.642, 6.505], [10.175, 7.952, 8.407], [9.711, 7.741, 0.685], [2.564, 2.99, 2.31], [4.008, 6.615, 0.332], [4.715, 3.119, 3.699], [7.142, 7.807, 4.812], [7.529, 6.498, 7.435], [9.845, 3.403, 1.238], [3.878, 9.636, 8.528], [4.562, 7.742, 5.402], [10.388, 9.515, 2.57], [7.933, 9.491, 1.747], [1.418, 7.253, 3.744], [9.866, 5.442, 9.61], [2.196, 6.832, 9.075], [6.502, 9.592, 7.068], [9.663, 2.767, 5.859], [1.272, 6.373, 0.951], [7.47, 2.397, 0.549], [0.097, 4.45, 3.966]], "Si": [[0.722, 10.465, 10.093], [4.168, 9.9, 2.007], [8.261, 3.222, 1.706], [7.308, 10.61, 8.04], [1.543, 1.226, 4.919], [3.825, 3.922, 2.606], [5.605, 3.537, 4.989], [9.788, 4.299, 5.272], [9.429, 9.222, 1.249]], "Sn": [[5.898, 5.832, 0.789], [3.602, 8.201, 9.808], [10.642, 3.619, 9.943], [7.445, 5.967, 3.653], [0.359, 7.164, 9.975], [2.763, 3.38, 7.134], [10.256, 1.618, 7.486], [6.122, 7.713, 6.712], [8.879, 8.866, 4.168]], "Zn": [[4.073, 5.933, 4.892], [0.036, 6.789, 2.378], [2.304, 8.785, 4.52], [2.879, 10.324, 6.922], [1.14, 0.154, 2.207], [0.211, 9.28, 7.111], [9.402, 6.892, 6.934], [2.827, 7.032, 7.19], [2.808, 5.173, 10.223], [7.978, 6.041, 9.309], [5.485, 8.393, 3.724], [8.373, 0.987, 10.314], [9.372, 1.49, 4.36], [5.217, 5.063, 8.219], [6.697, 8.998, 0.324], [2.772, 6.91, 2.135], [2.785, 2.036, 0.568], [5.37, 1.625, 6.67], [1.205, 5.836, 4.994], [0.705, 3.329, 2.528], [4.515, 0.637, 9.101], [6.743, 0.926, 3.544], [5.774, 2.978, 10.431]]}}, "run_times": ["r²SCAN response to a field in our DFT code, 4 runs (100 atoms): 25 to 33 s each on one H100."]}